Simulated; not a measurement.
{"material": "amorphous B₅₉H₄₁ at 1.820 g/cm³", "family": "covalent amorphous films", "design": {"base": "B", "second": "H", "second_percent": 41, "third": null, "third_percent": 0, "fourth": null, "fourth_percent": 0, "packing": 96}, "nominal_atomic_percent": {"B": 59.0, "H": 41.0}, "method": "One cell of this glass, which learned potentials quenched from the melt and DFT then relaxed. One cell's values scatter about the glass's. Springs hindered gas molecules from forming while it was hot, and where there is Si they also hinder any O from bonding to C or H. The density is an input. So fast a quench leaves far more dangling bonds than a real film has, and the composition may really crystallise or unmix. VASP then calculated the cells in r²SCAN+rVV10 at one k-point, without spin. A cell counts as relaxed if no force is over 0.15 eV/Å. A learned potential proposes how the ions follow a strain or a field, and directions in which it slides are pinned. That can leave one cell's modulus a fifth too high. The moduli are Voigt's averages, an upper bound. Neighbours are counted within 0.4 Å of the sum of their covalent radii but not across four-membered rings, and their means are over the atoms other than hydrogen. The mean bond length averages each kind of bond's median, and leaves out bonds to hydrogen. The formation energy is from the elements' crystals and molecules, whose runs had their own cutoff and k-meshes, with no correction. The electrons' responses are plain r²SCAN's. The spectrum is of independent electrons on a finer mesh, with the empty bands raised by HSE06's shift. The index is at 633 nm, from ε∞ in a finite field, with that spectrum's dispersion. A defect's absorption can pull a cell's index below √ε∞.", "check_against_measurements": {"summary": "Against measurements on deposited films, at their measured densities, this method's mean error, and its root-mean-square error in a change, were: Young's modulus 15% high and 31% (9 cases, and 4 with no value); index 31% high and 76% (10 cases, and 7 with no value); dielectric constant κ 4% low and 23% (13 cases, and 1 with no value). Over amorphous materials of all sorts, they were 1% high and 2% for 50 bond lengths, and 1% high and 13% for 53 coordination numbers. The index did no better than predicting no change. No formation energy or thermal conductivity was compared.", "properties": {"Young's modulus": {"bar": "missed, with an error in a change of 31%, against a bar of 22% and 143% for predicting no change", "least_change_taken_as_resolved": "37%"}, "dielectric constant κ": {"bar": "missed, with an error in a change of 23%, against a bar of 15% and 40% for predicting no change", "least_change_taken_as_resolved": "27%"}, "mean bond length": {"bar": "missed, with an error in a change of 2.7% among films, against a bar of 2% and 22% for predicting no change", "least_change_taken_as_resolved": "4%"}, "mean coordination number": {"bar": "missed, with an error in a change of 13% (15% among films), against a bar of 10% and 69% for predicting no change", "least_change_taken_as_resolved": "17%"}}, "failed": {"refractive index": "an error in a change of 76%, against a bar of 3.5% and 18% for predicting no change"}}, "atoms_in_the_cell": {"B": 84, "H": 58}, "density_g_per_cm3": 1.82, "youngs_modulus_gpa": 145.539, "mean_coordination": 6.274, "mean_bond_length_angstrom": 1.762, "formation_energy_ev_per_atom": 0.083, "pressure_gpa": 13.506, "static_dielectric_constant": 8.29, "refractive_index": 2.63, "bulk_modulus_gpa": 111.906, "shear_modulus_gpa": 56.707, "electronic_dielectric_constant": 7.364, "hse06_gap_between_levels_at_gamma_ev": 1.086, "failures": [], "structure_from_the_learned_potential": {"cubic_cell_side_angstrom": 9.589, "positions_angstrom": {"B": [[0.943, 4.009, 4.493], [8.08, 4.251, 7.419], [0.477, 9.365, 2.294], [7.197, 3.371, 3.818], [6.812, 1.892, 8.29], [7.527, 6.91, 6.088], [3.662, 8.402, 8.637], [1.678, 3.68, 6.047], [4.577, 6.667, 1.199], [5.981, 6.245, 6.006], [8.513, 6.928, 7.363], [4.042, 1.677, 4.426], [0.376, 2.716, 5.479], [4.088, 0.156, 0.102], [5.638, 3.237, 6.123], [4.513, 7.954, 2.276], [0.704, 2.444, 3.826], [0.362, 7.979, 1.256], [3.643, 3.08, 3.608], [9.057, 5.466, 8.176], [8.545, 2.946, 6.33], [9.393, 0.079, 0.766], [7.198, 1.581, 3.935], [4.564, 3.325, 2.208], [4.129, 6.81, 9.158], [8.367, 8.171, 8.512], [5.962, 8.639, 4.683], [3.863, 0.103, 1.858], [6.306, 4.405, 7.153], [7.044, 2.361, 5.491], [0.684, 5.282, 0.156], [2.733, 0.941, 5.324], [6.331, 0.968, 2.574], [7.782, 6.592, 8.836], [5.597, 7.493, 3.481], [1.631, 6.812, 1.05], [6.9, 3.622, 8.573], [0.281, 8.118, 7.435], [8.602, 5.589, 0.323], [1.663, 1.946, 6.315], [1.057, 1.084, 1.306], [3.038, 6.866, 2.243], [2.685, 4.289, 4.67], [1.13, 0.477, 9.243], [8.4, 7.323, 0.68], [3.091, 6.019, 0.663], [0.047, 6.271, 1.461], [2.412, 7.004, 9.01], [7.306, 4.078, 5.786], [1.826, 7.145, 7.375], [1.503, 7.965, 2.574], [7.003, 6.415, 3.404], [7.761, 1.537, 6.905], [5.504, 2.98, 7.829], [5.997, 1.675, 6.777], [8.306, 2.705, 8.065], [2.682, 1.0, 0.689], [2.16, 0.374, 2.432], [7.199, 5.603, 4.976], [6.201, 3.724, 2.419], [7.214, 8.078, 3.639], [2.793, 0.313, 8.611], [8.189, 6.963, 4.52], [2.255, 1.543, 3.68], [7.284, 2.376, 2.368], [2.111, 4.188, 7.698], [7.538, 8.388, 5.287], [3.308, 4.332, 6.323], [1.782, 8.536, 8.445], [4.921, 7.316, 5.145], [1.05, 1.183, 4.937], [1.464, 5.673, 8.19], [5.558, 0.895, 4.089], [0.267, 8.531, 9.214], [4.637, 1.376, 2.677], [3.099, 8.554, 2.909], [4.87, 8.218, 0.496], [2.002, 3.386, 3.264], [5.624, 5.957, 4.31], [6.153, 7.943, 6.257], [0.421, 6.359, 6.96], [5.171, 4.083, 3.722], [5.736, 2.275, 1.661], [4.32, 3.378, 5.076]], "H": [[3.953, 3.778, 1.32], [4.155, 8.406, 7.565], [0.67, 1.261, 8.508], [6.626, 6.39, 8.801], [5.931, 8.473, 7.274], [7.308, 5.927, 2.399], [5.659, 5.558, 7.086], [1.997, 3.281, 8.458], [8.301, 9.215, 5.546], [4.499, 2.95, 8.449], [8.355, 0.544, 6.851], [1.067, 7.498, 3.57], [4.698, 6.154, 8.383], [6.539, 4.619, 1.758], [6.696, 4.089, 0.026], [9.464, 2.296, 3.03], [3.466, 3.833, 7.501], [5.613, 2.152, 0.524], [9.197, 2.591, 8.828], [0.297, 4.953, 4.226], [1.261, 1.563, 7.323], [7.535, 7.89, 1.232], [8.163, 0.947, 4.162], [6.743, 1.056, 9.107], [9.355, 9.558, 3.195], [5.994, 8.464, 0.234], [2.966, 1.841, 6.261], [8.209, 3.953, 3.659], [8.231, 2.45, 1.677], [2.805, 5.439, 4.447], [3.774, 7.408, 5.359], [7.578, 9.027, 8.415], [7.782, 8.695, 2.847], [0.218, 9.0, 6.657], [2.951, 9.448, 5.752], [3.105, 1.093, 7.814], [0.997, 4.196, 0.508], [2.951, 6.067, 3.098], [5.154, 0.023, 4.9], [1.891, 3.848, 2.187], [2.94, 2.159, 0.648], [4.937, 0.859, 9.317], [2.619, 7.242, 6.516], [0.963, 4.161, 6.938], [3.157, 8.608, 4.079], [3.637, 5.459, 6.395], [5.431, 5.89, 1.394], [4.766, 5.325, 3.618], [9.34, 6.911, 4.32], [3.012, 4.852, 0.614], [6.628, 0.043, 1.921], [8.008, 4.725, 0.828], [0.419, 0.194, 4.949], [8.295, 0.489, 0.705], [0.471, 5.972, 5.858], [5.234, 0.792, 6.667], [9.563, 5.824, 2.548], [0.695, 2.197, 1.362]]}}, "structure_relaxed_by_dft": {"cubic_cell_side_angstrom": 9.589, "positions_angstrom": {"B": [[0.804, 3.968, 4.561], [8.063, 4.185, 7.436], [0.85, 9.147, 2.438], [6.88, 3.469, 4.103], [6.758, 1.844, 8.359], [7.543, 6.812, 6.042], [4.057, 8.592, 8.507], [1.648, 3.801, 6.09], [4.687, 6.801, 1.033], [5.952, 6.166, 5.931], [8.424, 6.861, 7.412], [4.06, 1.794, 4.469], [0.417, 2.669, 5.64], [4.02, 0.28, 9.587], [5.632, 3.143, 6.141], [4.508, 8.025, 2.175], [0.687, 2.344, 3.981], [0.306, 7.943, 1.287], [3.559, 3.2, 3.695], [8.893, 5.411, 8.197], [8.561, 2.837, 6.424], [9.423, 0.067, 1.105], [7.155, 1.578, 4.034], [4.463, 3.298, 2.232], [4.413, 7.034, 8.934], [8.12, 8.105, 8.558], [5.962, 8.628, 4.657], [3.899, 0.118, 1.787], [6.285, 4.344, 7.129], [7.071, 2.282, 5.592], [0.667, 5.284, 9.545], [2.829, 0.987, 5.414], [6.383, 1.077, 2.651], [7.655, 6.492, 8.898], [5.578, 7.514, 3.409], [1.723, 6.728, 0.494], [6.858, 3.596, 8.598], [0.091, 8.116, 7.65], [8.621, 5.514, 0.31], [1.808, 2.037, 6.463], [1.12, 1.061, 1.425], [3.088, 6.771, 1.879], [2.495, 4.445, 4.621], [0.991, 0.419, 9.386], [8.372, 7.325, 0.651], [3.352, 6.048, 0.247], [0.188, 6.247, 1.378], [2.756, 7.308, 8.691], [7.324, 3.966, 5.804], [1.71, 7.358, 7.377], [1.49, 7.375, 2.411], [7.013, 6.419, 3.321], [7.739, 1.446, 7.014], [5.469, 2.934, 7.85], [5.983, 1.604, 6.83], [8.276, 2.649, 8.157], [2.659, 1.099, 0.641], [2.351, 0.597, 2.416], [7.17, 5.534, 4.855], [6.077, 3.837, 2.38], [7.243, 8.087, 3.597], [2.571, 9.563, 8.769], [8.208, 6.92, 4.452], [2.278, 1.584, 3.812], [7.333, 2.644, 2.568], [2.29, 4.331, 7.668], [7.569, 8.339, 5.255], [3.313, 4.497, 6.217], [1.429, 8.276, 9.004], [4.905, 7.307, 5.091], [1.14, 1.144, 5.138], [1.815, 5.839, 8.209], [5.471, 0.94, 4.104], [9.431, 8.628, 9.345], [4.657, 1.429, 2.635], [2.907, 8.538, 2.706], [5.003, 8.442, 0.433], [1.901, 3.401, 3.35], [5.584, 5.956, 4.218], [6.173, 7.86, 6.198], [0.411, 6.375, 7.113], [5.097, 4.162, 3.712], [5.738, 2.37, 1.694], [4.344, 3.514, 5.118]], "H": [[3.804, 3.73, 1.363], [4.339, 8.851, 7.404], [0.561, 1.061, 8.505], [6.512, 6.257, 8.946], [5.992, 8.357, 7.229], [7.358, 5.944, 2.322], [5.603, 5.477, 7.02], [2.254, 3.443, 8.45], [8.339, 9.152, 5.551], [4.427, 2.975, 8.411], [8.271, 0.422, 6.968], [1.27, 6.963, 3.49], [4.921, 6.435, 8.081], [6.418, 4.74, 1.753], [6.681, 4.121, 0.032], [9.451, 2.034, 3.224], [3.608, 4.023, 7.349], [5.827, 2.192, 0.563], [9.167, 2.55, 8.931], [0.014, 4.807, 4.289], [1.583, 1.82, 7.572], [7.587, 7.789, 1.378], [8.132, 0.941, 4.217], [6.663, 1.023, 9.195], [0.296, 9.148, 3.472], [6.134, 8.749, 0.373], [3.118, 1.905, 6.333], [8.002, 3.552, 3.334], [8.244, 2.608, 1.807], [2.694, 5.571, 4.327], [3.753, 7.436, 5.287], [7.336, 8.959, 8.4], [7.823, 8.785, 2.877], [0.198, 9.069, 6.964], [3.168, 9.498, 5.773], [2.46, 0.327, 7.664], [1.053, 4.231, 0.34], [3.071, 5.877, 2.649], [5.092, 9.552, 4.818], [1.749, 3.788, 2.239], [2.848, 2.25, 0.437], [4.686, 1.102, 9.092], [2.272, 7.771, 6.422], [0.997, 4.31, 7.019], [2.97, 8.457, 3.886], [3.55, 5.659, 6.242], [5.506, 6.003, 1.276], [4.696, 5.392, 3.498], [9.363, 6.856, 4.263], [3.368, 4.874, 0.177], [6.764, 0.23, 1.949], [8.139, 4.661, 0.948], [0.541, 0.13, 5.219], [8.306, 0.419, 1.224], [0.486, 5.985, 6.001], [5.261, 0.702, 6.635], [0.174, 5.658, 2.405], [0.591, 2.114, 1.499]]}}, "run_times": ["melt and quenches on learned NEPs in LAMMPS, and an anneal on PET-MAD-S 1.6, 6 runs (138 to 142 atoms): 9,037 to 9,477 s each on 4 vCPUs (AMD EPYC).", "r²SCAN+rVV10 relaxation in VASP, 4 runs (138 to 142 atoms): 722 to 1,179 s each on 16 vCPUs (AMD EPYC).", "r²SCAN response to a field in VASP, 3 runs (142 atoms): 566 to 914 s each on 16 vCPUs (AMD EPYC, Intel Xeon).", "r²SCAN+rVV10 force constants in VASP, 3 runs (142 atoms): 523 to 759 s each on 16 vCPUs (AMD EPYC).", "r²SCAN+rVV10 elastic constants in VASP, 4 runs (138 to 142 atoms): 849 to 989 s each on 16 vCPUs (AMD EPYC, Intel Xeon).", "HSE06 levels in VASP, 3 runs (142 atoms): 39 to 72 s each on 16 vCPUs (AMD EPYC, Intel Xeon).", "r²SCAN optical spectrum in VASP, 3 runs (142 atoms): 209 to 322 s each on 16 vCPUs (AMD EPYC)."]}